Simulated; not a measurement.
{"formula": "Zr2ZnGa", "space_group": "P4/mmm", "property": "relaxed structure and formation energy", "method": {"name": "r²SCAN", "program": "dft", "known_error": "On alloys and other crystals with few anions or none in our tests, it missed measured formation enthalpies by 0.05 eV per atom and volumes by 1.5% on average. Its competing phases and elements may have used any of our builds. Put on one zero, their energies agreed within 0.13 meV per atom in nine of ten, but about one magnetic run in fifty ended in another state."}, "notes": ["A learned potential took the relaxation's first steps, and DFT finished it. No distortion of lower symmetry was looked for, except any that an order of spins or orbitals brings, so the crystal may be unstable against one.", "The hull is built from a list of measured and predicted phases of these elements, in the same method. Most of those were relaxed by a learned potential and then loosely by DFT, which in a few left the potential's cell as it was.", "In our tests the cohesive energies of 22 transition metals missed by 0.4 eV per atom on average, and a compound carries its elements' errors in proportion.", "The states at the Fermi level are averaged over about 0.1 eV.", "The formation energy is relative to ω-Zr (lower in r²SCAN than its usual form), hcp Zn and α-Ga.", "Our list of phases has no other structure of this formula, so none was compared."], "structure": {"cell": {"a": 4.355, "c": 3.898}, "sites": [["Zr", "2e", 0, 0.5, 0.5], ["Zn", "1a", 0, 0, 0], ["Ga", "1c", 0.5, 0.5, 0]], "relaxed_in": "r²SCAN", "before_relaxation": {"source": "a calculated one from the Alexandria database", "space_group": "P4/mmm", "cell": {"a": 4.357, "c": 3.955}, "sites": [["Zr", "2e", 0, 0.5, 0.5], ["Zn", "1a", 0, 0, 0], ["Ga", "1c", 0.5, 0.5, 0]]}}, "values": {"formation_energy_eV_per_atom": -0.45, "energy_above_hull_meV_per_atom": 78, "cohesive_energy_eV_per_atom": 4.37, "band_gap_eV": 0.0, "states_at_fermi_level_per_eV_per_atom": 0.77, "unenhanced_sommerfeld_coefficient_mJ_per_K2_per_mol_of_atoms": 1.81, "density_g_per_cm3": 7.13, "volume_Å3_per_atom": 18.48, "magnetic_order": "none", "dimensions_of_bonding": 3, "is_polar": false, "nearest_neighbours_Å": {"Zr–Ga": 2.92, "Zr–Zn": 2.92}, "neighbours": {"Zr": "4 Zn at 2.92 Å, 4 Ga at 2.92 Å and 4 Zr at 3.08 Å [cuboctahedron]", "Zn": "8 Zr at 2.92 Å and 4 Ga at 3.08 Å [cuboctahedron]", "Ga": "8 Zr at 2.92 Å and 4 Zn at 3.08 Å [cuboctahedron]"}, "shortest_distances_of_other_pairs_Å": {"Zn–Zn": 3.9, "Ga–Ga": 3.9}, "lowest_mixture_of_other_formulas": [{"formula": "Zr3Ga2", "space_group": "P4/mbm", "share_of_atoms": 0.625, "formation_energy_eV_per_atom": -0.619, "structure_is_from": "the Materials Project"}, {"formula": "ZrZn2", "space_group": "Fd-3m", "share_of_atoms": 0.375, "formation_energy_eV_per_atom": -0.374, "structure_is_from": "the Materials Project"}], "energy_above_that_mixture_meV_per_atom": 78}, "notes_on_the_results": {"notes": ["Weak moments appear on a coarse mesh of k-points, but not on the finest."]}, "run_times": {"relaxation_and_ground_state": ["The learned potential PET-MAD, first guess at the structure, which DFT may not use (4 atoms): 15 s on 4 vCPUs (AMD EPYC).", "r²SCAN single point, 15 runs: from 6 s (4 atoms, 432 k-points, light settings) to 19 s (8 atoms, 216 k-points, spin-polarised, light settings) on 4 vCPUs (Intel Xeon), summing to 3.1 min.", "r²SCAN relaxation, 2 runs (4 atoms, 490 k-points, spin-polarised, 4 steps): 19 to 21 s each on 4 vCPUs (Intel Xeon).", "r²SCAN relaxation, 2 runs (4 atoms, 2,816 k-points, spin-polarised, 5 steps): 19 to 45 s each on 16 vCPUs (Intel Xeon).", "r²SCAN single point with band energies (4 atoms, 588 k-points, bands at 270 k-points): 13 s on 4 vCPUs (Intel Xeon).", "Together these used 34 vCPU-minutes."]}}